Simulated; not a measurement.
{"formula": "ScAg", "space_group": "Pm-3m", "property": "relaxed structure and ground state", "method": {"name": "LDA", "program": "dft", "in_general": "The crystal is relaxed with density functional theory in a plane-wave PAW code, using LDA, the local density approximation, with spin. DFT starts from a learned potential's guess (PET-MAD or PET-OMat) where that lies near the starting structure, and from the starting structure too where the guess goes far. A few collinear magnetic orders are tried wherever a moment survives, and the relaxation keeps the starting symmetry unless such an order lowers it. All this is at 0 K, for perfectly ordered crystals, without zero-point energy, spin–orbit coupling, a Hubbard U or long-range dispersion forces.", "caveats": ["Its PAW files were made for PBE, and in tests two programs' LDA formation energies typically differed by 0.01 eV per atom, and by 0.02 in oxides."]}, "structure": {"cell": {"a": 3.339}, "sites": [["Sc", "1a", 0, 0, 0], ["Ag", "1b", 0.5, 0.5, 0.5]], "relaxed_in": "LDA", "starting_structure": "a measured one from the Crystallography Open Database", "before_relaxation": {"space_group": "Pm-3m", "cell": {"a": 3.412}, "sites": [["Sc", "1a", 0, 0, 0], ["Ag", "1b", 0.5, 0.5, 0.5]]}}, "values": {"volume_Å3_per_atom": 18.61, "density_g_per_cm3": 6.82, "formation_energy_eV_per_atom": -0.326, "band_gap_eV": 0.0, "magnetic_order": "none"}, "measured": ["Measured at an unlisted temperature: a = 3.412 Å (Transactions of the Metallurgical Society of AIME 224, 1082, 1962; COD 1509537). The relaxed volume is 6.3% smaller."], "notes_on_the_results": {"notes": ["Relaxed ScAg: space group Pm-3m, 2 atoms in the primitive cell, 18.61 Å³ per atom, 6.82 g/cm³", "Neighbours: Sc has 8 Ag at 2.89 Å and 6 Sc at 3.34 Å. Ag has 8 Sc at 2.89 Å and 6 Ag at 3.34 Å.", "Formation energy: −0.326 eV per atom, from hcp Sc (space group P6_3/mmc) and fcc Ag (space group Fm-3m).", "Magnetism: no moments. No lower state came from starting with parallel or opposed spins.", "Band gap (LDA): none, so it is a metal. The density of states at the Fermi level, averaged over about 0.1 eV, is 0.79 per eV per atom."]}, "run_times": {"this_calculation": ["LDA single point, 12 runs: from 3 s (4 atoms, 9×9×9 k-mesh, spin-polarised, light settings) to 9 s (4 atoms, 1,024 k-points, spin-polarised, light settings) on 4 vCPUs, summing to 67 s.", "LDA relaxation, 2 runs (2 atoms, 4 steps): 7 s (2,916 k-points) and 9 s (5,488 k-points) on 4 vCPUs (AMD EPYC).", "LDA single point with band energies (2 atoms, 1,372 k-points, bands at 204 k-points): 5 s on 4 vCPUs (Intel Xeon).", "Together these used 5.9 vCPU-minutes."]}}